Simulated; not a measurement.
{"formula": "MgZn7Se8", "space_group": "F-43m", "property": "point defect", "of": {"defect": "interstitial H"}, "method": {"name": "HSE06 supercell at one k-point, with the atoms relaxed from where r²SCAN left them after a search in PBEsol, and corrected for its size, with r²SCAN's changes of energy in a larger supercell of 128 atoms", "program": "VASP 6.6.1, with our DFT code for the band gap and the permittivities, and pydefect 0.10.1 for the correction", "known_error": "Hydrogen's levels were 0.09 eV from measured ones on average in eight semiconductors; those tests had no larger supercell and no relaxation in the hybrid."}, "notes": ["Only its likeliest places were calculated, so a lower one may have been missed. Only the nearest neighbours are listed, so longer bonds may be left out.", "The remaining notes are on the crystal's structure and ground state.", "The gap in r²SCAN is typically 20 to 30% too narrow, by our tests."], "caution": "Some of these results are doubtful; see the notes after them.", "values": {"host_band_gap_eV": 2.49, "stable_charges": [1, -1], "transition_levels": [{"charges": "+1/-1", "above_valence_band_eV": 1.71, "below_conduction_band_eV": 0.78}]}, "structure": {"cell": {"a": 11.402}, "sites": [["Mg", "4a", 0, 0, 0], ["Zn", "4b", 0.5, 0.5, 0.5], ["Zn", "24g", 0, 0.25, 0.25], ["Se", "16e", 0.128, 0.128, 0.128], ["Se", "16e", 0.6251, 0.6251, 0.6251]], "relaxed_in": "r²SCAN", "starting_structure": "an ordered model of a disordered alloy, made by putting other elements into a structure from the Materials Project or the Crystallography Open Database and relaxing it with the learned potential PET-OMat"}, "ground_state": {"method": "r²SCAN", "program": "our DFT code", "energy_above_hull_meV_per_atom": 9, "magnetic_order": "none"}, "notes_on_the_results": {"notes": ["Charges from +1 to −1 were calculated, in a supercell of 64 atoms whose images lie 11.4 Å apart. There, at one mean-value k-point, away from Γ, VASP relaxed 19 defect structures with PBEsol, and then, with r²SCAN, the best at each charge that the defect held. A relaxation stops, often at its first step in the second functional, once it is predicted to gain under 4 meV more in the first or 8 meV in the second, and that gain is counted. One that runs out of steps may have up to 50 meV left. The size correction (after Kumagai and Oba) uses a static permittivity of 9.1.", "VASP then relaxed the perfect cell and four of the defect's structures in HSE06, on the same lattice. The perfect cell's atoms hardly moved. The valence-band top is the perfect cell's highest level, moved by r²SCAN's step from its k-point to the true top, and the gap of 2.5 eV is HSE06's by our DFT code.", "With r²SCAN, VASP also relaxed the states that are stable or nearly so in a larger supercell, of 128 atoms whose images lie 16.1 Å apart, and corrected them likewise. That changed their energies by 0.00 eV at +1, −0.10 eV at 0 and +0.06 eV at −1. HSE06 wasn't run in that cell, and its energies at those charges are given the same changes.", "As the Fermi level rises through the gap, the defect's charge goes from +1 to −1. (+1/−1) lies 1.71 eV above the valence-band top and 0.78 eV below the conduction-band bottom. It takes more than one electron at once (negative U), and there the charge 0 lies 0.41 eV higher.", "Counting from the valence-band top, the study from r²SCAN's energies, in the same gap, has (+1/−1) at 1.61 eV.", "At a charge of +1, it has 1 Se at 1.49 Å. At a charge of −1, it has 1 Zn at 1.70 Å and 1 Mg at 1.94 Å, and one Zn atom has moved 0.8 Å towards it.", "The defect's own relaxation in HSE06 gained 0.02 eV at +1, 0.06 eV at 0 and 0.03 eV at −1.", "From H₂ gas at 1000 K and 1 bar, whatever else that would form, H⁺ costs 0.76 eV with the Fermi level at the valence-band top.", "The following capture's numbers are only for information, and aren't settled, since one of its two states isn't counted as stable. At a charge of −1 the defect can capture a hole from the valence-band top, which frees 1.31 eV. The atoms then move, by 6.8 amu^½ Å in mass-weighted distance, and give 0.83 eV to phonons, so the emission peaks at 0.48 eV. Of that relaxation, 0.08 eV is the correction for the cell's size, mostly for the ions' polarisation beyond it. The motion and its forces are only those within the cell. By the forces that set off that motion, the phonons' mean energy is 20 meV, and so the Huang–Rhys factor is 41. That makes the band 0.30 eV wide at half its height in the cold, and 0.50 eV at 300 K. The two states' parabolas cross 0.07 eV up, which is the classical barrier to capture without light. Any error in HSE06's gap passes into these energies. This capture is at the level (0/−1), 1.31 eV above the valence-band top and 1.18 eV below the conduction-band bottom. That isn't among the levels above, since the state at a charge of 0 misses being stable by 0.41 eV where it comes nearest. In that state, with one unpaired electron and 50% of the atoms' spin on one H, it has 1 Zn at 1.99 Å and 1 Mg at 2.35 Å.", "HSE06 often makes so wide a gap too narrow, by a few tenths of an eV or, in the widest, by over 2 eV, so levels may lie further from one edge or both than is given, and one just inside the true gap may be missed."]}, "run_times": {"this_property": ["Our DFT code, r²SCAN single point (16 atoms, 3×3×3 k-mesh): 11 s on 4 vCPUs (AMD EPYC).", "Our DFT code, HSE06 single point with band energies (16 atoms, 3×3×3 k-mesh, bands at 1 k-point): 47 s on 16 vCPUs (AMD EPYC).", "Our DFT code, r²SCAN single point with band energies (16 atoms, 4×4×4 k-mesh, bands at 4 k-points): 15 s on 4 vCPUs (AMD EPYC).", "Our DFT code, r²SCAN DFPT Γ-point phonons, permittivity and Born charges with their ground state (16 atoms, 4×4×4 k-mesh, further k-points of its own for the field's response): 81 s on 16 vCPUs (AMD EPYC).", "pydefect, finite-size charge corrections, 29 runs: 2 to 3 s each on 4 vCPUs (AMD EPYC), summing to 70 s.", "Its runs, timed or not, include those on the perfect crystal, and the semilocal search for the defect's structures."]}}